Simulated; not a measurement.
{"formula": "FrAs4O6I", "space_group": "P6/mmm", "property": "electric field gradients and quadrupole couplings", "method": {"name": "r²SCAN+rVV10", "program": "dft", "known_error": "In our tests on 74 crystals, 83 quadrupole couplings of various elements lay typically 10% from the measured ones, and within 25% four times in five, though small ones can be far off."}, "notes": ["The gradients are for atoms at rest. Vzz is the tensor's principal value of largest size. A coupling is the size of eQVzz/h, for the isotope's tabulated quadrupole moment Q (Stone, IAEA, INDC(NDS)-0833, 2021).", "Spin–orbit coupling is left out, which can move the gradients at and beside I. In our tests it moved some heavy elements' by next to nothing, and Bi's in Bi₂Se₃ by over half.", "We haven't compared a gradient at Fr with measurement, so the known error doesn't cover it.", "The remaining notes are on the crystal's structure and ground state.", "Nearly all the compounds of Fr from which the hull is built are copies of like elements' compounds, so a missing competing phase is likelier than usual.", "The gap in r²SCAN+rVV10 is typically 20 to 30% too narrow, by our tests."], "caution": "Some of these results are doubtful; see the notes after them.", "values": {"sites": {"Fr": {"Vzz_1e21_V_per_m2": -0.27, "asymmetry": 0.0}, "As": {"Vzz_1e21_V_per_m2": -24.1, "asymmetry": 0.0, "isotope": "75As", "quadrupole_coupling_size_MHz": 181, "highest_NQR_line_MHz": 90.5}, "O": {"Vzz_1e21_V_per_m2": 10.5, "asymmetry": 0.86, "isotope": "17O", "quadrupole_coupling_size_MHz": 6.5, "highest_NQR_line_MHz": 1.76}, "I": {"Vzz_1e21_V_per_m2": 2.68, "asymmetry": 0.0, "Vzz_axis": "along c", "isotope": "127I", "quadrupole_coupling_size_MHz": 44.6, "highest_NQR_line_MHz": 13.4}}}, "structure": {"cell": {"a": 5.302, "c": 9.848}, "sites": [["Fr", "1a", 0, 0, 0], ["As", "4h", "1/3", "2/3", 0.3027], ["O", "6i", 0.5, 0, 0.2043], ["I", "1b", 0, 0, 0.5]], "relaxed_in": "r²SCAN+rVV10", "starting_structure": "a guess, made by putting other elements into another crystal's structure, with its cell estimated from like compounds, by learned potentials and a fit to DFT's volumes"}, "ground_state": {"method": "r²SCAN+rVV10", "program": "dft", "energy_above_hull_meV_per_atom": 0, "magnetic_order": "none"}, "notes_on_the_results": {"notes": ["By Löwdin's projections, I's p orbital along the axis of Vzz holds 1.84 electrons, and the two across it 1.82 each on average. These counts move charge from anions to cations, so they compare only between sites with like neighbours, and to about 0.03 electron. In our tests an imbalance of under 0.2 electron followed the gradient poorly.", "Where the asymmetry is near 1, Vzz's sign and axis say little."]}, "run_times": {"this_property": ["r²SCAN+rVV10 single point with electric field gradients (12 atoms, 196 k-points): 22 s on 4 vCPUs (Intel Xeon).", "r²SCAN+rVV10 single point (12 atoms, 196 k-points): 44 s on 4 vCPUs (Intel Xeon).", "Together these used 4.4 vCPU-minutes."]}}